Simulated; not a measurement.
{"formula": "Al2W3O12", "space_group": "Pbcn", "property": "the elastic constants, and the bulk, shear and Young's moduli, in a hybrid", "method": {"name": "small strains in a hybrid, starting from the crystal as relaxed in HSEsol", "program": "dft", "run_in": "HSEsol", "in_general": "The crystal is strained slightly along each independent direction, in the hybrid that relaxed it and its own magnetic order. Each cell's atoms are relaxed on a coarse k-mesh, and r²SCAN's change of stress on a fine one corrects for that, except in a magnetic or correlated insulator, or where a strain nearly closes r²SCAN's gap. The moduli are Hill's means at 0 K. The DFT code relaxes the crystal and each strained cell's atoms, and gives the stresses. Our own scripts combine them and fit the constants."}, "values": {"bulk_modulus_in_GPa": null, "shear_modulus_in_GPa": null, "Young's_modulus_in_GPa": null}, "structure": {"cell": {"a": 12.595, "b": 9.029, "c": 9.117}, "sites": [["Al", "8d", 0.1188, 0.2502, 0.0337], ["W", "4c", 0, 0.5247, 0.25], ["W", "8d", 0.1445, 0.105, 0.3823], ["O", "8d", 0.0219, 0.1836, 0.43], ["O", "8d", 0.0661, 0.3641, 0.8786], ["O", "8d", 0.0939, 0.4113, 0.1616], ["O", "8d", 0.139, 0.0875, 0.9101], ["O", "8d", 0.1673, 0.1389, 0.1947], ["O", "8d", 0.245, 0.1835, 0.4913]], "relaxed_in": "HSEsol", "starting_structure": "a calculated one from the Materials Project"}, "notes_on_the_results": {"notes": ["There are no elastic constants in HSEsol. The strained cells are first relaxed in r²SCAN, from HSEsol's structure. There a strain of about 1% moves atoms by up to 0.29 Å, too far for the stresses to be taken as linear in it. So in that functional, and at that lattice, the crystal is very soft along that motion, or unstable. Atoms of the site O3 move furthest, one of them roughly along [10−1], under the strain ε₃ = −1%, ε₆ = +1.5% (x along a and y in the plane of a and b)."]}, "run_times": {"this_calculation": ["r²SCAN relaxation in a fixed cell for the elastic constants, 7 runs (68 atoms, 24 k-points): from 77 s (5 steps) to 9.2 min (9 steps) on 16 vCPUs, summing to 20 min."]}}